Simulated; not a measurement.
{"formula": "Li4CuH5", "space_group": "R-3m", "property": "band gap", "method": {"name": "HSE06, without phonons or spin–orbit coupling, but for the values that name the coupling", "program": "dft", "known_error": "In our tests on 80 compounds of Cu or Ag, HSE06 missed the measured gap by 0.35 eV on average, and was usually too narrow."}, "notes": ["Coordinates of k are in the reciprocal axes of the conventional cell."], "values": {"band_gap_eV": 2.0, "gap_type": "direct", "valence_top_at": "zone-boundary point k = (0, 0.5, 1)", "conduction_bottom_at": "zone-boundary point k = (0, 0.5, 1)", "least_direct_gap_eV": 2.0, "band_gap_with_spin_orbit_eV": 2.0}, "structure": {"cell": {"a": 2.789, "c": 34.445}, "sites": [["Li", "6c", 0, 0, 0.2003], ["Li", "6c", 0, 0, 0.3991], ["Cu", "3a", 0, 0, 0], ["H", "3b", 0, 0, 0.5], ["H", "6c", 0, 0, 0.0993], ["H", "6c", 0, 0, 0.3034]], "relaxed_in": "r²SCAN", "starting_structure": "a calculated one from the Alexandria database"}, "ground_state": {"method": "r²SCAN", "program": "dft", "energy_above_hull_meV_per_atom": 62, "band_gap_eV": 1.38, "magnetic_order": "none"}, "notes_on_the_results": {"notes": ["Spin–orbit coupling doesn't change the gap in r²SCAN on this structure, and so is taken not to change HSE06's."]}, "run_times": {"this_property": ["HSE06 single point (10 atoms, 200 k-points): 8 s on 16 vCPUs (Intel Xeon).", "r²SCAN+SOC single point with band energies (10 atoms, 128 k-points, with a search for the band edges over many further k-points): 5 s on 16 vCPUs (Intel Xeon).", "Together these used 3.5 vCPU-minutes.", "Of these, the runs added for a study of the band edges with spin–orbit coupling (methods run: r²SCAN+SOC) used 80 vCPU-seconds.", "A calculation may also rest on runs that weren't added for it."]}}